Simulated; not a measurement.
{"formula": "YScSb2", "space_group": "R-3m", "property": "orbital make-up of the electronic states", "method": {"name": "r²SCAN+rVV10, with Löwdin's projections of the states", "program": "our DFT code", "known_error": "In our tests on 61 crystals, our DFT code and VASP agreed within 0.05 eV on a centre and 1 point on a share nine times in ten, but another choice of orbitals often changes a share by 10 to 60% of itself, and typically moves a centre by 0.1 eV, or by 0.3 for an early metal's d and 0.7 for a metal's p."}, "notes": ["Our DFT code projects the states on free atoms' orbitals, made orthogonal by Löwdin's method, and our own script averages over energy, so counts and shares are approximate.", "A shell's centre is the mean energy of the middle 80% of its filled states, over all its element's atoms, and its marks are the means around their 10% and 90% points. Its count includes its share of the bonds, so a formally empty shell has one too.", "Energies are from the Fermi level, and states are counted down to −17 eV. A shell may have gaps between its marks, so its centre is a mean and needn't be a level. Weight in a distant band can pull a mark far out, and the centre too.", "Densities of states are of both spins, and are converged to about 5%, except beside narrow peaks and in dips. Those at the Fermi level are averaged over about 0.1 eV, so beside a steep edge they take in its tail.", "The rest of the states lies in shells that aren't named, such as most elements' outer s, or in no orbital, as between the atoms. Most metals' empty p shells aren't projected on, so their neighbours' counts and shares take in part of that weight.", "The d shells of Y and Sc are wide enough to take in part of the neighbours' states, so their weight in the filled states and at the Fermi level can be too high.", "These states are calculated without spin–orbit coupling, which would split Sb 5p."], "values": {"filled_shells": {"Y 4d": {"electrons_per_atom": 2.0, "centre_eV": null, "lower_mark_eV": null, "upper_mark_eV": -1.1}, "Sc 3d": {"electrons_per_atom": 1.8, "centre_eV": -2.12, "lower_mark_eV": null, "upper_mark_eV": -1.0}, "Sb 5s": {"electrons_per_atom": 1.6, "centre_eV": -9.23, "lower_mark_eV": -9.9, "upper_mark_eV": -8.2}, "Sb 5p": {"electrons_per_atom": 4.0, "centre_eV": -2.39, "lower_mark_eV": -3.8, "upper_mark_eV": -1.2}}, "states_at_the_fermi_level_per_eV_per_atom": 0.13, "mean_states_per_eV_per_atom_in_ranges_from_the_fermi_level": {"−1.5 to 0 eV": 0.39, "−0.3 to 0 eV": 0.12, "0 to 0.3 eV": 0.14, "0 to 1.5 eV": 0.39}, "shares_at_the_fermi_level_percent": {"Sb 5p": 33, "Y 4d": 32, "Sc 3d": 31, "the rest": 4}, "states_at_the_fermi_level_per_eV_per_atom_of_its_element": {"Y 4d": 0.16, "Sc 3d": 0.16, "Sb 5s": 0.001, "Sb 5p": 0.087}}, "structure": {"cell": {"a": 4.261, "c": 20.841}, "sites": [["Y", "3a", 0, 0, 0], ["Sc", "3b", 0, 0, 0.5], ["Sb", "6c", 0, 0, 0.245]], "relaxed_in": "r²SCAN+rVV10", "starting_structure": "a calculated one from the Alexandria database"}, "ground_state": {"method": "r²SCAN+rVV10", "program": "our DFT code", "energy_above_hull_meV_per_atom": 9, "magnetic_order": "none"}, "notes_on_the_results": {"notes": ["Part of Y 4d lies far down, among the s bands, which pull its lower mark down to −7.9 eV, and can pull its centre too, which comes out at −2.66 eV, so neither is given as a value.", "Part of Sc 3d lies far down, among the s bands, which pull its lower mark down to −6.0 eV, so that isn't given as a value.", "Within 1.5 eV of the Fermi level the density of states, per eV and atom and averaged over about 0.1 eV, is highest (1.09) at the lower end of that range. Within 1.5 eV of the Fermi level it is lowest (0.12) at −0.25 eV."]}, "run_times": {"this_property": ["Our DFT code, r²SCAN+rVV10 single point with density of states (4 atoms, 10×10×10 k-mesh, 18×18×18 k-mesh for the density of states): 14 s on 16 vCPUs (AMD EPYC)."]}}